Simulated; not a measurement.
{"formula": "CaLa2Te4", "space_group": "I-42d", "property": "effective masses", "method": {"name": "r²SCAN+rVV10 without spin–orbit coupling or phonons, as the bare bands' conductivity masses, averaged over each edge's carriers at 300 K", "program": "The DFT code and BoltzTraP2 26.3.1", "known_error": "In our tests against HSE06 with spin–orbit coupling, r²SCAN's mean masses were 8% off for the electrons of 12 semiconductors and 13% off for the holes of nine, which were mostly too light."}, "notes": ["A carrier's mass is the harmonic mean over directions.", "The distance to the next band is the least at one k-point, among the states within 0.1 eV of the edge.", "Spin–orbit coupling on its heavy atoms can change the masses markedly.", "Spin–orbit coupling splits a degenerate valence top, and can make the holes' density-of-states mass lighter.", "Coordinates of k are in the reciprocal axes of the conventional cell.", "The remaining notes are on the crystal's structure and ground state.", "The gap in r²SCAN+rVV10 is typically 20 to 30% too narrow, by our tests.", "With spin–orbit coupling a gap in r²SCAN+rVV10 is usually too narrow, so it needn't be nearer the real one than the gap without."], "structure": {"cell": {"a": 9.598, "c": 9.735}, "sites": [["Ca", "4a", 0, 0, 0], ["La", "8d", 0.3739, 0.25, 0.125], ["Te", "16e", 0.0738, 0.1798, 0.3021]], "relaxed_in": "r²SCAN+rVV10", "starting_structure": "a calculated one from the Materials Project"}, "values": {"electron_mass_mₑ": 0.6, "electron_masses_by_direction_mₑ": {"in the ab plane": 0.72, "along c": 0.45}, "electron_density_of_states_mass_mₑ": 0.55, "effective_density_of_conduction_states_at_300_K_per_cm3": 1e+19, "conduction_bottom_at": "Γ", "distance_to_the_next_conduction_band_eV": 0.05, "hole_mass_mₑ": 0.73, "hole_masses_by_direction_mₑ": {"in the ab plane": 0.54, "along c": 2.5}, "hole_density_of_states_mass_mₑ": 2.7, "effective_density_of_valence_states_at_300_K_per_cm3": 1.1e+20, "valence_top_at": "near k = (0, 0, 0.22)", "distance_to_the_next_valence_band_eV": 0.0}, "ground_state": {"method": "r²SCAN+rVV10", "program": "dft", "energy_above_hull_meV_per_atom": 19, "magnetic_order": "none"}, "notes_on_the_results": {"notes": ["Two bands meet at the valence top."]}, "run_times": {"this_property": ["r²SCAN+rVV10 single point with band energies (14 atoms, 3×3×3 k-mesh, bands at 18 k-points): 33 s on 4 vCPUs (AMD EPYC).", "r²SCAN+rVV10 single point with band energies, 5 runs (14 atoms, 3×3×3 k-mesh): from 44 s (bands at 116 k-points) to 84 s (bands at 260 k-points) on 16 vCPUs (AMD EPYC), summing to 5.6 min.", "BoltzTraP2, band interpolation and Boltzmann transport (14 atoms, 9 bands, 606 irreducible k-points): 10 s on 4 vCPUs (AMD EPYC).", "Together these used 93 vCPU-minutes."]}}